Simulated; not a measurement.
{"formula": "La5SnSb4", "space_group": "I4/m", "property": "Bader charges", "method": {"name": "r²SCAN+rVV10, with Bader's analysis of the density", "program": "our DFT code", "known_error": "In our tests on over 100 crystals, our DFT code's and VASP's mean charges of an element differed by 0.01 e in the median, and by about 0.3 e at most, in perchlorates, where our DFT code's match a calculation with all the electrons."}, "notes": ["Sites are numbered by element in the order of the structure's list, and are given only where an element's atoms differ by 0.05 e or more.", "A Bader charge is not an oxidation state: in a salt it's usually smaller, and in an alloy it also counts how the atoms share the space.", "Our own script averages the atoms' charges, and gives any maximum of the density on a bond between two like atoms of a non-metal or metalloid to those atoms.", "Electrons between the atoms, as in an electride, count as an atom's unless the density has a maximum there.", "The values leave out spin–orbit coupling."], "values": {"mean_charges_e": {"La": 1.55, "Sn": -1.46, "Sb": -1.57}, "charges_of_unlike_sites_e": {"La1": 1.51, "La2": 1.56}, "mean_basin_volumes_Å3": {"La": 24.8, "Sn": 44.9, "Sb": 44.9}}, "structure": {"cell": {"a": 10.341, "c": 6.518}, "sites": [["La", "2a", 0, 0, 0], ["La", "8h", 0.1975, 0.3985, 0], ["Sn", "2b", 0, 0, 0.5], ["Sb", "8h", 0.0997, 0.7, 0]], "relaxed_in": "r²SCAN+rVV10", "starting_structure": "a calculated one from the Alexandria database"}, "ground_state": {"method": "r²SCAN+rVV10", "program": "our DFT code", "energy_above_hull_meV_per_atom": 62, "magnetic_order": "none"}, "run_times": {"this_property": ["Our DFT code, r²SCAN+rVV10 single point with Bader charges (10 atoms, 256 k-points): 19 s on 16 vCPUs (AMD EPYC)."]}}